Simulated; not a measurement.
{"formula": "C6H4N8O3", "space_group": "C2/c", "property": "electric field gradients and quadrupole couplings", "method": {"name": "r²SCAN+rVV10", "program": "dft", "known_error": "In our tests on 74 crystals, 83 quadrupole couplings of various elements lay typically 10% from the measured ones, and within 25% four times in five, though small ones can be far off."}, "notes": ["The gradients are for atoms at rest. Vzz is the tensor's principal value of largest size. A coupling is the size of eQVzz/h, for the isotope's tabulated quadrupole moment Q (Stone, IAEA, INDC(NDS)-0833, 2021). A site's number counts its element's sites in the structure's order.", "Our tests had no ²H, and no ¹⁴N in a molecule. Where water or a CH₃, NH₃ or NH₄ group turns, a measured coupling is an average, and can be far smaller.", "The remaining notes are on the crystal's structure and ground state.", "In a crystal of molecules, the gap in r²SCAN+rVV10 was typically 35 to 45% narrower than by G₀W₀ in our tests."], "structure": {"cell": {"a": 7.029, "b": 10.666, "c": 11.962, "beta": 105.73}, "sites": [["C", "8f", 0.0627, 0.1197, 0.2117], ["C", "8f", 0.139, 0.0226, 0.1519], ["C", "8f", 0.2109, 0.4624, 0.9089], ["H", "8f", -0.0029, 0.3655, 0.9571], ["H", "8f", 0.1315, 0.2796, 0.8793], ["O", "4e", 0, 0.3083, 0.25], ["O", "8f", 0.164, 0.1484, 0.5657], ["N", "8f", 0.0671, 0.0908, 0.6347], ["N", "8f", 0.0994, 0.2367, 0.1909], ["N", "8f", 0.097, 0.3624, 0.9095], ["N", "8f", 0.1994, 0.4313, 0.463]], "relaxed_in": "r²SCAN+rVV10", "starting_structure": "a measured one from the Crystallography Open Database"}, "values": {"sites": {"C1": {"Vzz_1e21_V_per_m2": 1.47, "asymmetry": 0.53}, "C2": {"Vzz_1e21_V_per_m2": 0.75, "asymmetry": 0.47}, "C3": {"Vzz_1e21_V_per_m2": 1.89, "asymmetry": 0.09}, "H1": {"Vzz_1e21_V_per_m2": 3.2, "asymmetry": 0.2, "isotope": "2H", "quadrupole_coupling_size_MHz": 0.221, "highest_NQR_line_MHz": 0.177}, "H2": {"Vzz_1e21_V_per_m2": 3.6, "asymmetry": 0.18, "isotope": "2H", "quadrupole_coupling_size_MHz": 0.249, "highest_NQR_line_MHz": 0.198}, "O1": {"Vzz_1e21_V_per_m2": 19.8, "asymmetry": 0.42, "isotope": "17O", "quadrupole_coupling_size_MHz": 12.2, "highest_NQR_line_MHz": 3.55}, "O2": {"Vzz_1e21_V_per_m2": 20.3, "asymmetry": 0.55, "isotope": "17O", "quadrupole_coupling_size_MHz": 12.6, "highest_NQR_line_MHz": 3.58}, "N1": {"Vzz_1e21_V_per_m2": -10.8, "asymmetry": 0.69, "Vzz_axis": "at 30° to its shortest bond (to C)", "isotope": "14N", "quadrupole_coupling_size_MHz": 5.35, "highest_NQR_line_MHz": 4.93}, "N2": {"Vzz_1e21_V_per_m2": -10.7, "asymmetry": 0.79, "Vzz_axis": "at 30° to its shortest bond (to C)", "isotope": "14N", "quadrupole_coupling_size_MHz": 5.29, "highest_NQR_line_MHz": 5.01}, "N3": {"Vzz_1e21_V_per_m2": -8.46, "asymmetry": 0.41, "Vzz_axis": "at 85° to the line to its nearest atom, an H", "isotope": "14N", "quadrupole_coupling_size_MHz": 4.18, "highest_NQR_line_MHz": 3.57}, "N4": {"Vzz_1e21_V_per_m2": 11.7, "asymmetry": 0.33, "Vzz_axis": "at 63° to its shortest bond (to C)", "isotope": "14N", "quadrupole_coupling_size_MHz": 5.76, "highest_NQR_line_MHz": 4.8}}}, "ground_state": {"method": "r²SCAN+rVV10", "program": "dft", "energy_above_hull_meV_per_atom": 548, "magnetic_order": "none"}, "notes_on_the_results": {"notes": ["By Löwdin's projections, N1's p orbital along the axis of Vzz holds 1.52 electrons, and the two across it 1.03 each on average; N2's p orbital along the axis of Vzz holds 1.51 electrons, and the two across it 1.03 each on average; N4's p orbital along the axis of Vzz holds 0.86 electrons, and the two across it 1.41 each on average. These counts move charge from anions to cations, so they compare only between sites with like neighbours, and to about 0.03 electron. In our tests such counts followed large changes of a gradient, but not always those of about 10%.", "The remaining notes are on the crystal's structure and ground state.", "Its volume ends 7% smaller than in the measured structure from which it began. The calculation leaves out thermal and zero-point expansion."]}, "run_times": {"this_property": ["r²SCAN+rVV10 single point with electric field gradients (42 atoms, 108 k-points): 10 s on 16 vCPUs (AMD EPYC).", "r²SCAN+rVV10 single point (42 atoms, 108 k-points): 25 s on 16 vCPUs (AMD EPYC).", "Together these used 9.3 vCPU-minutes."]}}